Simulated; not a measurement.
{"formula": "Zr2SnGeTe2", "space_group": "P-4m2", "property": "Mössbauer parameters", "of": {"nucleus": "119Sn"}, "method": {"name": "r²SCAN", "program": "dft", "known_error": "In our tests its isomer shifts missed 27 measured ones by 0.12 mm/s on average, and its splittings were typically a quarter off, and too large for tin(II)."}, "notes": ["The parameters are for atoms at rest. Velocities are for the γ ray of 23.87 keV. The splitting has the sign of eQVzz, for the excited level's tabulated quadrupole moment Q of −132 mb (Stone, IAEA, INDC(NDS)-0833, 2021).", "The isomer shift is against CaSnO₃ or SnO₂, from the density at the nucleus by a straight line that is fitted to the measured shifts of 27 sites. How well it ranks similar crystals hasn't been tested.", "Spin–orbit coupling is left out, which can move the gradients at and beside Sn and Te. In our tests it moved some heavy elements' by next to nothing, and Bi's in Bi₂Se₃ by over half."], "structure": {"cell": {"a": 3.987, "c": 8.74}, "sites": [["Zr", "2g", 0, 0.5, 0.2561], ["Sn", "1a", 0, 0, 0], ["Ge", "1b", 0.5, 0.5, 0], ["Te", "2g", 0, 0.5, 0.621]], "relaxed_in": "r²SCAN", "starting_structure": "a calculated one from the Open Quantum Materials Database"}, "values": {"sites": {"Sn": {"isomer_shift_mm_per_s": 1.87, "quadrupole_splitting_mm_per_s": 1.98, "Vzz_1e21_V_per_m2": -23.9, "asymmetry": 0, "Vzz_axis": "along c"}}}, "ground_state": {"method": "r²SCAN", "program": "dft", "energy_above_hull_meV_per_atom": 11, "magnetic_order": "none"}, "notes_on_the_results": {"notes": ["By Löwdin's projections, Sn's valence shell holds 1.33 s and 2.72 p electrons, of which the p orbital along the axis of Vzz holds 1.13 electrons, and the two across it 0.79 each on average. These counts move charge from anions to cations, so they compare only between sites with like neighbours, and to about 0.03 electron. In our tests such counts followed large changes of a gradient, but not always those of about 10%. In a few test crystals an s electron was worth about +3.6 mm/s of shift, and a p electron −0.4."]}, "run_times": {"this_property": ["r²SCAN single point with electric field gradients (6 atoms, 2,890 k-points): 19 s on 16 vCPUs (AMD EPYC).", "r²SCAN single point with electric field gradients (6 atoms, 1,280 k-points): 25 s on 4 vCPUs (AMD EPYC).", "r²SCAN single point (6 atoms, 648 k-points): 24 s on 4 vCPUs (AMD EPYC).", "Together these used 8.3 vCPU-minutes."]}}